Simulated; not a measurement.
{"material": "amorphous Nb₀.₈Tb₀.₂O₂.₃ on GaN", "family": "amorphous insulators on GaN and silicon carbide", "design": {"channel": "GaN", "host": "Nb", "guest": "Tb", "share": 0.2, "nitrogen": 0}, "what": "one periodic stack of amorphous Nb₀.₈Tb₀.₂O₂.₃ and GaN(0001), with two interfaces", "formula": "Ga120Nb24Tb6H18N120O78", "method": "Quenched from the melt with the learned potential PET-MAD, and partly relaxed in r²SCAN (our DFT code) with the channel's inner planes held. The barriers use this stack's line-up, HSE06 edges for the channel, and dielectric-dependent PBE0 edges for the vibrating glass. The channel is two mirrored halves, whose backs are capped with hydrogen and face each other across a gap.", "check_against_measurements": {"summary": "Barriers for holes were compared with 18 photoemission values from three groups, mostly of simple oxides on GaN. A change of insulator within one group's values was 0.63 eV off, against 1.03 eV for predicting no change, but among the metal oxides alone it was hardly better than predicting no change. Barriers for electrons failed the same check (1.6 eV off, no better than no change), and oxynitrides, the interface's own dipole and the other properties are unchecked.", "properties": {"barrier for holes": {"bar": "missed, with an error in a change of 0.63 eV, where 0.5 was allowed and predicting no change gives 1.03", "least_change_taken_as_resolved": "0.65 eV"}}, "failed": {"barrier for electrons": "an error in a change of 1.63 eV, against a bar of 0.50 and 1.60 for predicting no change"}}, "known_limit": "Against 12 measured cases on GaN and SiC, ten of this method's conduction edges were within about 0.8 eV, as often high as low. MgO's was about 3 eV too low, and that of an oxide of Al and Ti 1.5 eV too high. So a change in the barrier for electrons between insulators was no better than predicting none. Where our DFT code holds a lanthanide's 4f shell in the core, it uses pslibrary's PAW files with an added f projector. That projector was set by agreement with VASP, so a repeat in VASP isn't wholly independent.", "caveats": ["The learned potential treated Tb as Y. DFT has Tb with its 4f shell in the core, so the edges leave out any 4f levels.", "By our own rule, a cell is partly crystallised if its cations' strongest Bragg peak is over half a perfect crystal's. Glassy ones have 0.15 to 0.4 of it, and some lie between.", "The hybrid's gaps of these glasses can miss those of real films by about 2 eV either way. Silica's is 9.9 eV against a measured 8.9 (Afanas'ev and Stesmans, 2000), and MgO's barriers on GaN are 2.3 eV for holes and 0.1 for electrons, against a measured 1.2 and 2.8 (Supardan and colleagues, 2019)."], "quench_ps": 13.8, "partly_crystallised": false, "strongest_bragg_peak_of_the_cations": 0.292, "barriers_ev": {"electrons": 0.867, "holes": 1.15}, "r2scan_gap_at_one_k_point_ev": 2.38, "largest_force_left_ev_angstrom": 0.196, "structure_from_learned_potential": {"lattice_angstrom": [[9.567, 5.524, 0.0], [-9.567, 5.524, 0.0], [0.0, 0.0, 48.673]], "sites_fractional": [["Ga", 0.004, 0.5045, 0.5757], ["Ga", 0.1672, 0.8355, 0.5767], ["Ga", 0.0009, 0.0041, 0.5776], ["Ga", 0.1645, 0.3347, 0.5762], ["Ga", 0.337, 0.6718, 0.5766], ["Ga", 0.3318, 0.1718, 0.5761], ["Ga", 0.5013, 0.5048, 0.5751], ["Ga", 0.6665, 0.8365, 0.5763], ["Ga", 0.5017, 0.0006, 0.5771], ["Ga", 0.6673, 0.3374, 0.5775], ["Ga", 0.8328, 0.6696, 0.5751], ["Ga", 0.835, 0.1721, 0.575], ["N", 0.1695, 0.6711, 0.5629], ["N", 0.3344, 0.004, 0.5642], ["N", 0.1658, 0.1693, 0.5627], ["N", 0.3325, 0.5021, 0.5638], ["N", 0.5012, 0.8364, 0.5625], ["N", 0.5005, 0.336, 0.5633], ["N", 0.6676, 0.6718, 0.5623], ["N", 0.8342, 0.0038, 0.5638], ["N", 0.6654, 0.1704, 0.5639], ["N", 0.8352, 0.5018, 0.5635], ["N", 0.0012, 0.8368, 0.5635], ["N", 0.0019, 0.3382, 0.5621], ["Ga", 0.1673, 0.6674, 0.5231], ["Ga", 0.3336, 0.0004, 0.5237], ["Ga", 0.1663, 0.1667, 0.5231], ["Ga", 0.3328, 0.5003, 0.5233], ["Ga", 0.5001, 0.8337, 0.523], ["Ga", 0.5001, 0.3333, 0.5232], ["Ga", 0.6668, 0.6678, 0.5227], ["Ga", 0.8337, 0.0002, 0.5234], ["Ga", 0.666, 0.1671, 0.5235], ["Ga", 0.8336, 0.4998, 0.5233], ["Ga", 0.0006, 0.8342, 0.5234], ["Ga", 0.0007, 0.3342, 0.5226], ["N", 0.0, 0.5, 0.5099], ["N", 0.1667, 0.8333, 0.5099], ["N", 0.0, 0.0, 0.5099], ["N", 0.1667, 0.3333, 0.5099], ["N", 0.3333, 0.6667, 0.5099], ["N", 0.3333, 0.1667, 0.5099], ["N", 0.5, 0.5, 0.5099], ["N", 0.6667, 0.8333, 0.5099], ["N", 0.5, 0.0, 0.5099], ["N", 0.6667, 0.3333, 0.5099], ["N", 0.8333, 0.6667, 0.5099], ["N", 0.8333, 0.1667, 0.5099], ["Ga", 0.0, 0.5, 0.4697], ["Ga", 0.1667, 0.8333, 0.4697], ["Ga", 0.0, 0.0, 0.4697], ["Ga", 0.1667, 0.3333, 0.4697], ["Ga", 0.3333, 0.6667, 0.4697], ["Ga", 0.3333, 0.1667, 0.4697], ["Ga", 0.5, 0.5, 0.4697], ["Ga", 0.6667, 0.8333, 0.4697], ["Ga", 0.5, 0.0, 0.4697], ["Ga", 0.6667, 0.3333, 0.4697], ["Ga", 0.8333, 0.6667, 0.4697], ["Ga", 0.8333, 0.1667, 0.4697], ["N", 0.1667, 0.6667, 0.4566], ["N", 0.3333, 1.0, 0.4566], ["N", 0.1667, 0.1667, 0.4566], ["N", 0.3333, 0.5, 0.4566], ["N", 0.5, 0.8333, 0.4566], ["N", 0.5, 0.3333, 0.4566], ["N", 0.6667, 0.6667, 0.4566], ["N", 0.8333, 1.0, 0.4566], ["N", 0.6667, 0.1667, 0.4566], ["N", 0.8333, 0.5, 0.4566], ["N", 0.0, 0.8333, 0.4566], ["N", 1.0, 0.3333, 0.4566], ["Ga", 0.1667, 0.6667, 0.4164], ["Ga", 0.3333, 1.0, 0.4164], ["Ga", 0.1667, 0.1667, 0.4164], ["Ga", 0.3333, 0.5, 0.4164], ["Ga", 0.5, 0.8333, 0.4164], ["Ga", 0.5, 0.3333, 0.4164], ["Ga", 0.6667, 0.6667, 0.4164], ["Ga", 0.8333, 1.0, 0.4164], ["Ga", 0.6667, 0.1667, 0.4164], ["Ga", 0.8333, 0.5, 0.4164], ["Ga", 0.0, 0.8333, 0.4164], ["Ga", 1.0, 0.3333, 0.4164], ["N", 0.0, 0.5, 0.4032], ["N", 0.1667, 0.8333, 0.4032], ["N", 0.0, 0.0, 0.4032], ["N", 0.1667, 0.3333, 0.4032], ["N", 0.3333, 0.6667, 0.4032], ["N", 0.3333, 0.1667, 0.4032], ["N", 0.5, 0.5, 0.4032], ["N", 0.6667, 0.8333, 0.4032], ["N", 0.5, 0.0, 0.4032], ["N", 0.6667, 0.3333, 0.4032], ["N", 0.8333, 0.6667, 0.4032], ["N", 0.8333, 0.1667, 0.4032], ["Ga", 0.0, 0.5, 0.363], ["Ga", 0.1667, 0.8333, 0.363], ["Ga", 0.0, 0.0, 0.363], ["Ga", 0.1667, 0.3333, 0.363], ["Ga", 0.3333, 0.6667, 0.363], ["Ga", 0.3333, 0.1667, 0.363], ["Ga", 0.5, 0.5, 0.363], ["Ga", 0.6667, 0.8333, 0.363], ["Ga", 0.5, 0.0, 0.363], ["Ga", 0.6667, 0.3333, 0.363], ["Ga", 0.8333, 0.6667, 0.363], ["Ga", 0.8333, 0.1667, 0.363], ["N", 0.1667, 0.6667, 0.3499], ["N", 0.3333, 1.0, 0.3499], ["N", 0.1667, 0.1667, 0.3499], ["N", 0.3333, 0.5, 0.3499], ["N", 0.5, 0.8333, 0.3499], ["N", 0.5, 0.3333, 0.3499], ["N", 0.6667, 0.6667, 0.3499], ["N", 0.8333, 1.0, 0.3499], ["N", 0.6667, 0.1667, 0.3499], ["N", 0.8333, 0.5, 0.3499], ["N", 0.0, 0.8333, 0.3499], ["N", 1.0, 0.3333, 0.3499], ["H", 0.3333, 1.0, 0.3289], ["H", 0.1667, 0.1667, 0.3289], ["H", 0.3333, 0.5, 0.3289], ["H", 0.5, 0.8333, 0.3289], ["H", 0.6667, 0.6667, 0.3289], ["H", 0.6667, 0.1667, 0.3289], ["H", 0.8333, 0.5, 0.3289], ["H", 0.0, 0.8333, 0.3289], ["H", 1.0, 0.3333, 0.3289], ["Ga", 0.0014, 0.5034, 0.9995], ["Ga", 0.1657, 0.8371, 0.9995], ["Ga", 0.0013, 0.0031, 0.0009], ["Ga", 0.1687, 0.3352, 0.9997], ["Ga", 0.3334, 0.6685, 0.001], ["Ga", 0.337, 0.1741, 0.9996], ["Ga", 0.5047, 0.5056, 0.001], ["Ga", 0.667, 0.8343, 0.0009], ["Ga", 0.5034, 0.0016, 0.9996], ["Ga", 0.669, 0.3363, 0.0001], ["Ga", 0.8363, 0.6744, 0.9993], ["Ga", 0.8341, 0.1684, 0.9997], ["N", 0.1667, 0.67, 0.0125], ["N", 0.336, 0.0043, 0.0115], ["N", 0.1689, 0.1702, 0.013], ["N", 0.3346, 0.5015, 0.0127], ["N", 0.4999, 0.8346, 0.014], ["N", 0.5039, 0.3378, 0.0139], ["N", 0.67, 0.6703, 0.014], ["N", 0.8334, 0.0028, 0.0129], ["N", 0.6685, 0.1695, 0.0126], ["N", 0.8356, 0.5052, 0.0119], ["N", 0.0015, 0.837, 0.0141], ["N", 0.0014, 0.3361, 0.0131], ["Ga", 0.1664, 0.6671, 0.0531], ["Ga", 0.3338, 0.0006, 0.0526], ["Ga", 0.1672, 0.1673, 0.0532], ["Ga", 0.3335, 0.4999, 0.0532], ["Ga", 0.5002, 0.8336, 0.0536], ["Ga", 0.5007, 0.3338, 0.0535], ["Ga", 0.6675, 0.6672, 0.0536], ["Ga", 0.8333, 0.0004, 0.0532], ["Ga", 0.667, 0.167, 0.0531], ["Ga", 0.8337, 0.5011, 0.0528], ["Ga", 0.0, 0.8334, 0.0535], ["Ga", 0.0002, 0.3337, 0.0531], ["N", 0.0, 0.5, 0.0665], ["N", 0.1667, 0.8333, 0.0665], ["N", 0.0, 0.0, 0.0665], ["N", 0.1667, 0.3333, 0.0665], ["N", 0.3333, 0.6667, 0.0665], ["N", 0.3333, 0.1667, 0.0665], ["N", 0.5, 0.5, 0.0665], ["N", 0.6667, 0.8333, 0.0665], ["N", 0.5, 0.0, 0.0665], ["N", 0.6667, 0.3333, 0.0665], ["N", 0.8333, 0.6667, 0.0665], ["N", 0.8333, 0.1667, 0.0665], ["Ga", 0.0, 0.5, 0.1067], ["Ga", 0.1667, 0.8333, 0.1067], ["Ga", 0.0, 0.0, 0.1067], ["Ga", 0.1667, 0.3333, 0.1067], ["Ga", 0.3333, 0.6667, 0.1067], ["Ga", 0.3333, 0.1667, 0.1067], ["Ga", 0.5, 0.5, 0.1067], ["Ga", 0.6667, 0.8333, 0.1067], ["Ga", 0.5, 0.0, 0.1067], ["Ga", 0.6667, 0.3333, 0.1067], ["Ga", 0.8333, 0.6667, 0.1067], ["Ga", 0.8333, 0.1667, 0.1067], ["N", 0.1667, 0.6667, 0.1199], ["N", 0.3333, 1.0, 0.1199], ["N", 0.1667, 0.1667, 0.1199], ["N", 0.3333, 0.5, 0.1199], ["N", 0.5, 0.8333, 0.1199], ["N", 0.5, 0.3333, 0.1199], ["N", 0.6667, 0.6667, 0.1199], ["N", 0.8333, 1.0, 0.1199], ["N", 0.6667, 0.1667, 0.1199], ["N", 0.8333, 0.5, 0.1199], ["N", 0.0, 0.8333, 0.1199], ["N", 1.0, 0.3333, 0.1199], ["Ga", 0.1667, 0.6667, 0.1601], ["Ga", 0.3333, 1.0, 0.1601], ["Ga", 0.1667, 0.1667, 0.1601], ["Ga", 0.3333, 0.5, 0.1601], ["Ga", 0.5, 0.8333, 0.1601], ["Ga", 0.5, 0.3333, 0.1601], ["Ga", 0.6667, 0.6667, 0.1601], ["Ga", 0.8333, 1.0, 0.1601], ["Ga", 0.6667, 0.1667, 0.1601], ["Ga", 0.8333, 0.5, 0.1601], ["Ga", 0.0, 0.8333, 0.1601], ["Ga", 1.0, 0.3333, 0.1601], ["N", 0.0, 0.5, 0.1732], ["N", 0.1667, 0.8333, 0.1732], ["N", 0.0, 0.0, 0.1732], ["N", 0.1667, 0.3333, 0.1732], ["N", 0.3333, 0.6667, 0.1732], ["N", 0.3333, 0.1667, 0.1732], ["N", 0.5, 0.5, 0.1732], ["N", 0.6667, 0.8333, 0.1732], ["N", 0.5, 0.0, 0.1732], ["N", 0.6667, 0.3333, 0.1732], ["N", 0.8333, 0.6667, 0.1732], ["N", 0.8333, 0.1667, 0.1732], ["Ga", 0.0, 0.5, 0.2134], ["Ga", 0.1667, 0.8333, 0.2134], ["Ga", 0.0, 0.0, 0.2134], ["Ga", 0.1667, 0.3333, 0.2134], ["Ga", 0.3333, 0.6667, 0.2134], ["Ga", 0.3333, 0.1667, 0.2134], ["Ga", 0.5, 0.5, 0.2134], ["Ga", 0.6667, 0.8333, 0.2134], ["Ga", 0.5, 0.0, 0.2134], ["Ga", 0.6667, 0.3333, 0.2134], ["Ga", 0.8333, 0.6667, 0.2134], ["Ga", 0.8333, 0.1667, 0.2134], ["N", 0.1667, 0.6667, 0.2266], ["N", 0.3333, 1.0, 0.2266], ["N", 0.1667, 0.1667, 0.2266], ["N", 0.3333, 0.5, 0.2266], ["N", 0.5, 0.8333, 0.2266], ["N", 0.5, 0.3333, 0.2266], ["N", 0.6667, 0.6667, 0.2266], ["N", 0.8333, 1.0, 0.2266], ["N", 0.6667, 0.1667, 0.2266], ["N", 0.8333, 0.5, 0.2266], ["N", 0.0, 0.8333, 0.2266], ["N", 1.0, 0.3333, 0.2266], ["H", 0.3333, 1.0, 0.2475], ["H", 0.1667, 0.1667, 0.2475], ["H", 0.3333, 0.5, 0.2475], ["H", 0.5, 0.8333, 0.2475], ["H", 0.6667, 0.6667, 0.2475], ["H", 0.6667, 0.1667, 0.2475], ["H", 0.8333, 0.5, 0.2475], ["H", 0.0, 0.8333, 0.2475], ["H", 1.0, 0.3333, 0.2475], ["Nb", 0.3302, 0.9381, 0.7591], ["O", 0.6512, 0.8497, 0.6138], ["O", 0.5555, 0.5066, 0.6674], ["O", 0.1627, 0.8225, 0.6152], ["O", 0.3014, 0.9946, 0.8755], ["Nb", 0.6623, 0.2006, 0.6823], ["O", 0.854, 0.1867, 0.9613], ["O", 0.0004, 0.4852, 0.9611], ["O", 0.0573, 0.9735, 0.7716], ["Nb", 0.9792, 0.336, 0.6373], ["O", 0.6381, 0.5212, 0.9183], ["O", 0.8145, 0.0556, 0.7612], ["O", 0.9764, 0.5021, 0.7379], ["O", 0.7172, 0.3753, 0.7027], ["Tb", 0.1808, 0.4694, 0.7589], ["O", 0.392, 0.8572, 0.9124], ["O", 0.3552, 0.8323, 0.6568], ["O", 0.2489, 0.7716, 0.848], ["O", 0.8001, 0.6381, 0.6628], ["O", 0.2351, 0.548, 0.716], ["O", 0.1782, 0.3098, 0.7986], ["O", 0.5258, 0.5266, 0.6125], ["O", 0.854, 0.2224, 0.6115], ["Nb", 0.6561, 0.5136, 0.6339], ["O", 0.0045, 0.5189, 0.845], ["O", 0.5346, 0.5182, 0.9631], ["O", 0.6454, 0.8124, 0.9633], ["O", 0.138, 0.0461, 0.9163], ["Tb", 0.3539, 0.0273, 0.6409], ["Nb", 0.1913, 0.6765, 0.6383], ["Tb", 0.114, 0.6388, 0.7052], ["Nb", 0.5245, 0.3569, 0.9435], ["O", 0.7111, 0.2333, 0.7544], ["Nb", 0.6824, 0.0502, 0.739], ["O", 0.7093, 0.9174, 0.7149], ["Tb", 0.873, 0.9035, 0.7447], ["O", 0.2265, 0.2082, 0.8632], ["O", 0.3442, 0.6941, 0.6143], ["Nb", 0.279, 0.1313, 0.8916], ["O", 0.8225, 0.7324, 0.714], ["Nb", 0.0736, 0.4327, 0.8702], ["O", 0.9928, 0.1832, 0.658], ["Nb", 0.6967, 0.6953, 0.6866], ["O", 0.4466, 0.2568, 0.9088], ["O", 0.1399, 0.3122, 0.614], ["Nb", 0.4834, 0.819, 0.9429], ["O", 0.5533, 0.0778, 0.7087], ["Nb", 0.7789, 0.4081, 0.7389], ["O", 0.274, 0.3136, 0.6637], ["Nb", 0.6863, 0.692, 0.9343], ["Nb", 0.238, 0.7977, 0.8894], ["O", 0.6573, 0.3347, 0.9614], ["O", 0.7033, 0.5057, 0.7534], ["O", 0.5315, 0.2001, 0.6598], ["O", 0.1747, 0.6008, 0.8907], ["Nb", 0.1214, 0.2365, 0.8343], ["Nb", 0.1718, 0.1811, 0.6387], ["O", 0.5291, 0.7282, 0.667], ["Nb", 0.1155, 0.6747, 0.8213], ["O", 0.5034, 0.9428, 0.758], ["O", 0.6718, 0.0332, 0.6613], ["Nb", 0.0187, 0.8745, 0.9402], ["Tb", 0.9756, 0.8272, 0.6428], ["O", 0.5252, 0.981, 0.9624], ["O", 0.4665, 0.3972, 0.7773], ["O", 0.1358, 0.8385, 0.9622], ["O", 0.2212, 0.4343, 0.8536], ["O", 0.8508, 0.8149, 0.9163], ["O", 0.0061, 0.0001, 0.9631], ["O", 0.0132, 0.0077, 0.6149], ["O", 0.0091, 0.0338, 0.8271], ["O", 0.2195, 0.8222, 0.732], ["O", 0.6649, 0.3711, 0.6151], ["O", 0.4977, 0.9898, 0.6148], ["O", 0.1451, 0.5895, 0.7922], ["O", 0.9926, 0.0521, 0.7098], ["O", 0.0009, 0.3319, 0.9051], ["O", 0.2378, 0.8763, 0.7928], ["O", 0.0035, 0.7612, 0.8183], ["O", 0.0385, 0.5147, 0.614], ["O", 0.2173, 0.2924, 0.7466], ["Nb", 0.2971, 0.2433, 0.7737], ["O", 0.8164, 0.6667, 0.6127], ["O", 0.8432, 0.7118, 0.9618], ["Nb", 0.5476, 0.8697, 0.6414], ["O", 0.0925, 0.79, 0.9073], ["O", 0.3151, 0.177, 0.6144], ["O", 0.2657, 0.1303, 0.809], ["O", 0.5401, 0.5917, 0.7159], ["Nb", 0.0028, 0.3363, 0.9447], ["Nb", 0.0979, 0.956, 0.8067], ["O", 0.9727, 0.2491, 0.8473], ["O", 0.8169, 0.8779, 0.6675], ["O", 0.3424, 0.6797, 0.9625], ["Nb", 0.8681, 0.0548, 0.6875], ["O", 0.56, 0.738, 0.9169], ["O", 0.1542, 0.3403, 0.9613], ["O", 0.1633, 0.5181, 0.6597], ["O", 0.8539, 0.335, 0.6612], ["O", 0.3484, 0.1153, 0.7552], ["O", 0.0817, 0.7135, 0.6641], ["Nb", 0.5569, 0.5816, 0.7555], ["O", 0.3658, 0.2276, 0.9631], ["Tb", 0.3569, 0.5169, 0.6837], ["O", 0.4022, 0.5916, 0.7648], ["O", 0.1641, 0.0255, 0.6578], ["O", 0.8203, 0.1794, 0.707], ["O", 0.6953, 0.7441, 0.7682]]}, "structure_after_r2scan": {"lattice_angstrom": [[9.567, 5.524, 0.0], [-9.567, 5.524, 0.0], [0.0, 0.0, 48.673]], "sites_fractional": [["Ga", 0.0026, 0.502, 0.5759], ["Ga", 0.1653, 0.8326, 0.5768], ["Ga", 0.9986, 0.0008, 0.5776], ["Ga", 0.1626, 0.3318, 0.5766], ["Ga", 0.3364, 0.6701, 0.5769], ["Ga", 0.3302, 0.1688, 0.5763], ["Ga", 0.4996, 0.5023, 0.5753], ["Ga", 0.665, 0.8344, 0.576], ["Ga", 0.4998, 0.9984, 0.5772], ["Ga", 0.6659, 0.3353, 0.5771], ["Ga", 0.8303, 0.6663, 0.5751], ["Ga", 0.8326, 0.1707, 0.5759], ["N", 0.1686, 0.6686, 0.5633], ["N", 0.3324, 0.0013, 0.5643], ["N", 0.1642, 0.167, 0.563], ["N", 0.3306, 0.4997, 0.5641], ["N", 0.4997, 0.8345, 0.5625], ["N", 0.4986, 0.3336, 0.5633], ["N", 0.6656, 0.6693, 0.5623], ["N", 0.8328, 0.0029, 0.564], ["N", 0.664, 0.1681, 0.5639], ["N", 0.8345, 0.5001, 0.5635], ["N", 0.9993, 0.8339, 0.5637], ["N", 0.9999, 0.3355, 0.5626], ["Ga", 0.1672, 0.6671, 0.5233], ["Ga", 0.3334, 0.0001, 0.5237], ["Ga", 0.1662, 0.1667, 0.5232], ["Ga", 0.3325, 0.4999, 0.5235], ["Ga", 0.4999, 0.8336, 0.523], ["Ga", 0.4998, 0.333, 0.5232], ["Ga", 0.6666, 0.6674, 0.5227], ["Ga", 0.8336, 0.0004, 0.5235], ["Ga", 0.6659, 0.1667, 0.5235], ["Ga", 0.8336, 0.4997, 0.5232], ["Ga", 0.0003, 0.8338, 0.5234], ["Ga", 0.0003, 0.3337, 0.5229], ["N", 0.0, 0.5, 0.5099], ["N", 0.1667, 0.8333, 0.5099], ["N", 0.0, 0.0, 0.5099], ["N", 0.1667, 0.3333, 0.5099], ["N", 0.3333, 0.6667, 0.5099], ["N", 0.3333, 0.1667, 0.5099], ["N", 0.5, 0.5, 0.5099], ["N", 0.6667, 0.8333, 0.5099], ["N", 0.5, 0.0, 0.5099], ["N", 0.6667, 0.3333, 0.5099], ["N", 0.8333, 0.6667, 0.5099], ["N", 0.8333, 0.1667, 0.5099], ["Ga", 0.0, 0.5, 0.4697], ["Ga", 0.1667, 0.8333, 0.4697], ["Ga", 0.0, 0.0, 0.4697], ["Ga", 0.1667, 0.3333, 0.4697], ["Ga", 0.3333, 0.6667, 0.4697], ["Ga", 0.3333, 0.1667, 0.4697], ["Ga", 0.5, 0.5, 0.4697], ["Ga", 0.6667, 0.8333, 0.4697], ["Ga", 0.5, 0.0, 0.4697], ["Ga", 0.6667, 0.3333, 0.4697], ["Ga", 0.8333, 0.6667, 0.4697], ["Ga", 0.8333, 0.1667, 0.4697], ["N", 0.1667, 0.6667, 0.4566], ["N", 0.3333, 1.0, 0.4566], ["N", 0.1667, 0.1667, 0.4566], ["N", 0.3333, 0.5, 0.4566], ["N", 0.5, 0.8333, 0.4566], ["N", 0.5, 0.3333, 0.4566], ["N", 0.6667, 0.6667, 0.4566], ["N", 0.8333, 1.0, 0.4566], ["N", 0.6667, 0.1667, 0.4566], ["N", 0.8333, 0.5, 0.4566], ["N", 0.0, 0.8333, 0.4566], ["N", 1.0, 0.3333, 0.4566], ["Ga", 0.1667, 0.6667, 0.4164], ["Ga", 0.3333, 1.0, 0.4164], ["Ga", 0.1667, 0.1667, 0.4164], ["Ga", 0.3333, 0.5, 0.4164], ["Ga", 0.5, 0.8333, 0.4164], ["Ga", 0.5, 0.3333, 0.4164], ["Ga", 0.6667, 0.6667, 0.4164], ["Ga", 0.8333, 1.0, 0.4164], ["Ga", 0.6667, 0.1667, 0.4164], ["Ga", 0.8333, 0.5, 0.4164], ["Ga", 0.0, 0.8333, 0.4164], ["Ga", 1.0, 0.3333, 0.4164], ["N", 0.0, 0.5, 0.4032], ["N", 0.1667, 0.8333, 0.4032], ["N", 0.0, 0.0, 0.4032], ["N", 0.1667, 0.3333, 0.4032], ["N", 0.3333, 0.6667, 0.4032], ["N", 0.3333, 0.1667, 0.4032], ["N", 0.5, 0.5, 0.4032], ["N", 0.6667, 0.8333, 0.4032], ["N", 0.5, 0.0, 0.4032], ["N", 0.6667, 0.3333, 0.4032], ["N", 0.8333, 0.6667, 0.4032], ["N", 0.8333, 0.1667, 0.4032], ["Ga", 0.0, 0.5, 0.363], ["Ga", 0.1667, 0.8333, 0.363], ["Ga", 0.0, 0.0, 0.363], ["Ga", 0.1667, 0.3333, 0.363], ["Ga", 0.3333, 0.6667, 0.363], ["Ga", 0.3333, 0.1667, 0.363], ["Ga", 0.5, 0.5, 0.363], ["Ga", 0.6667, 0.8333, 0.363], ["Ga", 0.5, 0.0, 0.363], ["Ga", 0.6667, 0.3333, 0.363], ["Ga", 0.8333, 0.6667, 0.363], ["Ga", 0.8333, 0.1667, 0.363], ["N", 0.1667, 0.6667, 0.3499], ["N", 0.3333, 1.0, 0.3499], ["N", 0.1667, 0.1667, 0.3499], ["N", 0.3333, 0.5, 0.3499], ["N", 0.5, 0.8333, 0.3499], ["N", 0.5, 0.3333, 0.3499], ["N", 0.6667, 0.6667, 0.3499], ["N", 0.8333, 1.0, 0.3499], ["N", 0.6667, 0.1667, 0.3499], ["N", 0.8333, 0.5, 0.3499], ["N", 0.0, 0.8333, 0.3499], ["N", 1.0, 0.3333, 0.3499], ["H", 0.3333, 1.0, 0.3289], ["H", 0.1667, 0.1667, 0.3289], ["H", 0.3333, 0.5, 0.3289], ["H", 0.5, 0.8333, 0.3289], ["H", 0.6667, 0.6667, 0.3289], ["H", 0.6667, 0.1667, 0.3289], ["H", 0.8333, 0.5, 0.3289], ["H", 0.0, 0.8333, 0.3289], ["H", 1.0, 0.3333, 0.3289], ["Ga", 0.0007, 0.4999, 0.9994], ["Ga", 0.1648, 0.8325, 0.9995], ["Ga", 0.0014, 0.9988, 0.0002], ["Ga", 0.1681, 0.332, 0.9997], ["Ga", 0.3336, 0.6648, 0.0013], ["Ga", 0.3366, 0.1708, 0.9996], ["Ga", 0.5047, 0.5011, 0.0005], ["Ga", 0.6667, 0.8301, 0.0006], ["Ga", 0.5029, 0.997, 0.9993], ["Ga", 0.6684, 0.3322, 0.0005], ["Ga", 0.8354, 0.67, 0.9995], ["Ga", 0.8336, 0.1647, 0.0002], ["N", 0.1666, 0.6662, 0.0127], ["N", 0.3356, 0.0007, 0.0114], ["N", 0.168, 0.1664, 0.0128], ["N", 0.335, 0.4978, 0.0127], ["N", 0.5004, 0.8312, 0.014], ["N", 0.5036, 0.3343, 0.014], ["N", 0.6692, 0.6664, 0.014], ["N", 0.8339, 0.9986, 0.0127], ["N", 0.6674, 0.165, 0.0128], ["N", 0.8351, 0.5014, 0.0122], ["N", 0.001, 0.8335, 0.014], ["N", 0.0012, 0.3332, 0.0133], ["Ga", 0.1663, 0.6666, 0.0531], ["Ga", 0.3338, 0.0002, 0.0525], ["Ga", 0.1669, 0.1667, 0.053], ["Ga", 0.3336, 0.4994, 0.0532], ["Ga", 0.5003, 0.8334, 0.0536], ["Ga", 0.5005, 0.3336, 0.0535], ["Ga", 0.6673, 0.6667, 0.0535], ["Ga", 0.8335, 0.9998, 0.0531], ["Ga", 0.6666, 0.1663, 0.0531], ["Ga", 0.8337, 0.5007, 0.0528], ["Ga", 0.9999, 0.8332, 0.0534], ["Ga", 0.0003, 0.3335, 0.0531], ["N", 0.0, 0.5, 0.0665], ["N", 0.1667, 0.8333, 0.0665], ["N", 0.0, 0.0, 0.0665], ["N", 0.1667, 0.3333, 0.0665], ["N", 0.3333, 0.6667, 0.0665], ["N", 0.3333, 0.1667, 0.0665], ["N", 0.5, 0.5, 0.0665], ["N", 0.6667, 0.8333, 0.0665], ["N", 0.5, 0.0, 0.0665], ["N", 0.6667, 0.3333, 0.0665], ["N", 0.8333, 0.6667, 0.0665], ["N", 0.8333, 0.1667, 0.0665], ["Ga", 0.0, 0.5, 0.1067], ["Ga", 0.1667, 0.8333, 0.1067], ["Ga", 0.0, 0.0, 0.1067], ["Ga", 0.1667, 0.3333, 0.1067], ["Ga", 0.3333, 0.6667, 0.1067], ["Ga", 0.3333, 0.1667, 0.1067], ["Ga", 0.5, 0.5, 0.1067], ["Ga", 0.6667, 0.8333, 0.1067], ["Ga", 0.5, 0.0, 0.1067], ["Ga", 0.6667, 0.3333, 0.1067], ["Ga", 0.8333, 0.6667, 0.1067], ["Ga", 0.8333, 0.1667, 0.1067], ["N", 0.1667, 0.6667, 0.1199], ["N", 0.3333, 1.0, 0.1199], ["N", 0.1667, 0.1667, 0.1199], ["N", 0.3333, 0.5, 0.1199], ["N", 0.5, 0.8333, 0.1199], ["N", 0.5, 0.3333, 0.1199], ["N", 0.6667, 0.6667, 0.1199], ["N", 0.8333, 1.0, 0.1199], ["N", 0.6667, 0.1667, 0.1199], ["N", 0.8333, 0.5, 0.1199], ["N", 0.0, 0.8333, 0.1199], ["N", 1.0, 0.3333, 0.1199], ["Ga", 0.1667, 0.6667, 0.1601], ["Ga", 0.3333, 1.0, 0.1601], ["Ga", 0.1667, 0.1667, 0.1601], ["Ga", 0.3333, 0.5, 0.1601], ["Ga", 0.5, 0.8333, 0.1601], ["Ga", 0.5, 0.3333, 0.1601], ["Ga", 0.6667, 0.6667, 0.1601], ["Ga", 0.8333, 1.0, 0.1601], ["Ga", 0.6667, 0.1667, 0.1601], ["Ga", 0.8333, 0.5, 0.1601], ["Ga", 0.0, 0.8333, 0.1601], ["Ga", 1.0, 0.3333, 0.1601], ["N", 0.0, 0.5, 0.1732], ["N", 0.1667, 0.8333, 0.1732], ["N", 0.0, 0.0, 0.1732], ["N", 0.1667, 0.3333, 0.1732], ["N", 0.3333, 0.6667, 0.1732], ["N", 0.3333, 0.1667, 0.1732], ["N", 0.5, 0.5, 0.1732], ["N", 0.6667, 0.8333, 0.1732], ["N", 0.5, 0.0, 0.1732], ["N", 0.6667, 0.3333, 0.1732], ["N", 0.8333, 0.6667, 0.1732], ["N", 0.8333, 0.1667, 0.1732], ["Ga", 0.0, 0.5, 0.2134], ["Ga", 0.1667, 0.8333, 0.2134], ["Ga", 0.0, 0.0, 0.2134], ["Ga", 0.1667, 0.3333, 0.2134], ["Ga", 0.3333, 0.6667, 0.2134], ["Ga", 0.3333, 0.1667, 0.2134], ["Ga", 0.5, 0.5, 0.2134], ["Ga", 0.6667, 0.8333, 0.2134], ["Ga", 0.5, 0.0, 0.2134], ["Ga", 0.6667, 0.3333, 0.2134], ["Ga", 0.8333, 0.6667, 0.2134], ["Ga", 0.8333, 0.1667, 0.2134], ["N", 0.1667, 0.6667, 0.2266], ["N", 0.3333, 1.0, 0.2266], ["N", 0.1667, 0.1667, 0.2266], ["N", 0.3333, 0.5, 0.2266], ["N", 0.5, 0.8333, 0.2266], ["N", 0.5, 0.3333, 0.2266], ["N", 0.6667, 0.6667, 0.2266], ["N", 0.8333, 1.0, 0.2266], ["N", 0.6667, 0.1667, 0.2266], ["N", 0.8333, 0.5, 0.2266], ["N", 0.0, 0.8333, 0.2266], ["N", 1.0, 0.3333, 0.2266], ["H", 0.3333, 1.0, 0.2475], ["H", 0.1667, 0.1667, 0.2475], ["H", 0.3333, 0.5, 0.2475], ["H", 0.5, 0.8333, 0.2475], ["H", 0.6667, 0.6667, 0.2475], ["H", 0.6667, 0.1667, 0.2475], ["H", 0.8333, 0.5, 0.2475], ["H", 0.0, 0.8333, 0.2475], ["H", 1.0, 0.3333, 0.2475], ["Nb", 0.2797, 0.8739, 0.755], ["O", 0.648, 0.8405, 0.6135], ["O", 0.5484, 0.4959, 0.6672], ["O", 0.1591, 0.8149, 0.6153], ["O", 0.2986, 0.9632, 0.8754], ["Nb", 0.663, 0.1881, 0.6812], ["O", 0.8501, 0.1763, 0.9622], ["O", 0.9956, 0.4767, 0.9613], ["O", 0.0173, 0.9321, 0.7751], ["Nb", 0.9803, 0.3291, 0.6374], ["O", 0.6337, 0.5046, 0.9179], ["O", 0.7663, 0.0115, 0.7612], ["O", 0.9481, 0.4485, 0.7409], ["O", 0.7117, 0.3557, 0.7041], ["Tb", 0.1456, 0.4208, 0.7578], ["O", 0.3834, 0.8308, 0.9124], ["O", 0.3503, 0.8264, 0.6566], ["O", 0.2351, 0.7334, 0.8475], ["O", 0.7927, 0.6231, 0.6631], ["O", 0.1975, 0.4963, 0.7146], ["O", 0.1582, 0.2583, 0.8005], ["O", 0.5209, 0.5169, 0.6128], ["O", 0.8464, 0.2172, 0.6129], ["Nb", 0.6528, 0.5036, 0.6336], ["O", 0.9896, 0.4835, 0.8462], ["O", 0.5364, 0.5069, 0.963], ["O", 0.645, 0.8022, 0.9632], ["O", 0.1451, 0.0243, 0.9159], ["Tb", 0.355, 0.0247, 0.6424], ["Nb", 0.1879, 0.6736, 0.6381], ["Tb", 0.0553, 0.5589, 0.7011], ["Nb", 0.5258, 0.3424, 0.9429], ["O", 0.6671, 0.1865, 0.7533], ["Nb", 0.645, 0.0085, 0.7363], ["O", 0.6866, 0.8857, 0.7125], ["Tb", 0.8433, 0.8729, 0.7459], ["O", 0.2385, 0.1868, 0.8629], ["O", 0.3461, 0.6911, 0.6147], ["Nb", 0.2871, 0.1058, 0.8911], ["O", 0.8007, 0.7049, 0.7147], ["Nb", 0.0588, 0.3987, 0.8707], ["O", 0.986, 0.1688, 0.6581], ["Nb", 0.6829, 0.6784, 0.6867], ["O", 0.4523, 0.2289, 0.9096], ["O", 0.1339, 0.3054, 0.6145], ["Nb", 0.4809, 0.8055, 0.943], ["O", 0.539, 0.0603, 0.7051], ["Nb", 0.7522, 0.3691, 0.7414], ["O", 0.2668, 0.2981, 0.6635], ["Nb", 0.6824, 0.676, 0.9345], ["Nb", 0.2281, 0.7626, 0.8892], ["O", 0.6577, 0.3234, 0.962], ["O", 0.6826, 0.4737, 0.7554], ["O", 0.5418, 0.2033, 0.6584], ["O", 0.1672, 0.5684, 0.8915], ["Nb", 0.1134, 0.2033, 0.8368], ["Nb", 0.1628, 0.1658, 0.6385], ["O", 0.5189, 0.7171, 0.6663], ["Nb", 0.101, 0.6358, 0.8211], ["O", 0.4583, 0.8915, 0.7516], ["O", 0.6692, 0.0237, 0.6601], ["Nb", 0.0169, 0.8582, 0.9396], ["Tb", 0.9685, 0.8139, 0.6433], ["O", 0.52, 0.9673, 0.9624], ["O", 0.4299, 0.3387, 0.7713], ["O", 0.1323, 0.8227, 0.9624], ["O", 0.2089, 0.4009, 0.8544], ["O", 0.8484, 0.7984, 0.9164], ["O", 0.0056, 0.9851, 0.9626], ["O", 0.007, 0.9986, 0.615], ["O", 0.0094, 0.9969, 0.8328], ["O", 0.165, 0.7498, 0.7293], ["O", 0.6661, 0.3642, 0.6147], ["O", 0.4931, 0.9834, 0.6148], ["O", 0.1242, 0.5373, 0.7938], ["O", 0.972, 0.0227, 0.7107], ["O", 0.9863, 0.3072, 0.9063], ["O", 0.2026, 0.8177, 0.7902], ["O", 0.9862, 0.7204, 0.8205], ["O", 0.0354, 0.5069, 0.6143], ["O", 0.1625, 0.2307, 0.748], ["Nb", 0.26, 0.1845, 0.7715], ["O", 0.8114, 0.6577, 0.6127], ["O", 0.8399, 0.6971, 0.9619], ["Nb", 0.5399, 0.8569, 0.6404], ["O", 0.0872, 0.7626, 0.9076], ["O", 0.3092, 0.1662, 0.6145], ["O", 0.2525, 0.077, 0.8063], ["O", 0.5201, 0.5683, 0.7152], ["Nb", 0.9971, 0.326, 0.9453], ["Nb", 0.0773, 0.9133, 0.8086], ["O", 0.9617, 0.2111, 0.8505], ["O", 0.8088, 0.861, 0.667], ["O", 0.342, 0.6675, 0.9631], ["Nb", 0.8589, 0.0355, 0.6868], ["O", 0.5556, 0.7202, 0.9173], ["O", 0.1502, 0.3314, 0.9615], ["O", 0.1606, 0.5106, 0.6591], ["O", 0.875, 0.3404, 0.6658], ["O", 0.2929, 0.0479, 0.7507], ["O", 0.073, 0.6974, 0.6639], ["Nb", 0.5303, 0.5406, 0.7541], ["O", 0.366, 0.2212, 0.9631], ["Tb", 0.3441, 0.5012, 0.6825], ["O", 0.3711, 0.5396, 0.7637], ["O", 0.158, 0.0146, 0.6583], ["O", 0.8035, 0.1502, 0.7076], ["O", 0.6616, 0.7042, 0.768]]}, "definitions": "The barrier for holes is the channel's valence edge less the insulator's, and that for electrons is the insulator's conduction edge less the channel's. By our own rule, the glass's valence edge passes over one filled level for every 20 anions, which in oxides usually puts it 0.2 to 0.7 eV under the highest, and with nitrogen can put it further. Its conduction edge passes over up to as many empty levels that are spread over fewer than ten atoms.", "run_times": ["r²SCAN and HSE06 on the channel's crystal in our DFT code (4 atoms): 11 s on 16 vCPUs (Intel Xeon).", "melt, quench and vibrations of the glass with PET-MAD, 6 runs (99 atoms): 1,845 to 5,361 s each on 4 vCPUs (AMD EPYC).", "r²SCAN relaxation of the glass in our DFT code, 6 runs (99 atoms): 273 to 1,030 s each on 16 vCPUs (AMD EPYC, Intel Xeon).", "levels of the glass in our DFT code, once with HSE06 and twice with dielectric-dependent PBE0, 6 runs (99 atoms): 275 to 1,331 s each on 16 vCPUs (AMD EPYC, Intel Xeon).", "melt and quench of the insulator on the channel with PET-MAD, 10 runs (276 atoms): 1,128 to 3,268 s each on 16 vCPUs (AMD EPYC, Intel Xeon).", "r²SCAN relaxation of the stack in our DFT code, 10 runs (366 atoms): 390 to 1,088 s each on 16 vCPUs (AMD EPYC, Intel Xeon)."]}